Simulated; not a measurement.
{"formula": "TiIrSn", "space_group": "Pnma", "property": "relaxed structure and formation energy", "method": {"name": "r²SCAN", "program": "dft", "known_error": "On alloys and other crystals with few anions or none in our tests, it missed measured formation enthalpies by 0.05 eV per atom and volumes by 1.5% on average. Its competing phases and elements may have used any of our builds. Put on one zero, their energies agreed within 0.13 meV per atom in nine of ten, but about one magnetic run in fifty ended in another state."}, "notes": ["DFT took every step of the relaxation. No distortion of lower symmetry was looked for, except any that an order of spins or orbitals brings, so the crystal may be unstable against one.", "The values with spin–orbit coupling rest on a further run, with no atom moved. All the others leave it out.", "The hull is built from a list of measured and predicted phases of these elements, in the same method. Most of those were relaxed by a learned potential and then loosely by DFT, which in a few left the potential's cell as it was.", "In our tests the cohesive energies of 22 transition metals missed by 0.4 eV per atom on average, and a compound carries its elements' errors in proportion.", "The states at the Fermi level are averaged over about 0.1 eV.", "The formation energy is relative to ω-Ti (lower in r²SCAN than its usual form), fcc Ir and grey Sn.", "r²SCAN puts grey tin, the reference for Sn, about 0.1 eV per atom too far below white tin, the metal (against the real difference in Mehl et al., arXiv:2010.07168). So a metal's formation energy can be about 0.1 eV too high for each Sn atom, as our fit to measured intermetallics also finds, with a wide scatter. That changes its energy above the hull only where elemental Sn is a competing phase."], "caution": "Some of these results are doubtful; see the notes after them.", "structure": {"cell": {"a": 6.614, "b": 4.13, "c": 7.867}, "sites": [["Ti", "4c", 0.0329, 0.25, 0.2417], ["Ir", "4c", 0.1182, 0.25, 0.5843], ["Sn", "4c", 0.2134, 0.25, 0.913]], "relaxed_in": "r²SCAN", "before_relaxation": {"source": "a guess, made by putting other elements into a known structure and scaling its cell", "space_group": "Pnma", "cell": {"a": 6.628, "b": 4.156, "c": 7.759}, "sites": [["Ti", "4c", 0.0272, 0.25, 0.187], ["Ir", "4c", 0.1547, 0.25, 0.5607], ["Sn", "4c", 0.2607, 0.25, 0.8785]]}}, "values": {"formation_energy_eV_per_atom": -0.466, "energy_above_hull_meV_per_atom": 261, "cohesive_energy_eV_per_atom": 5.49, "band_gap_eV": 0.0, "states_at_fermi_level_per_eV_per_atom": 0.55, "unenhanced_sommerfeld_coefficient_mJ_per_K2_per_mol_of_atoms": 1.31, "density_g_per_cm3": 11.09, "volume_Å3_per_atom": 17.91, "magnetic_order": "none", "formation_energy_with_spin_orbit_eV_per_atom": -0.456, "band_gap_with_spin_orbit_eV": 0.0, "states_at_fermi_level_with_spin_orbit_per_eV_per_atom": 0.56, "dimensions_of_bonding": 3, "is_polar": false, "nearest_neighbours_Å": {"Ir–Sn": 2.66, "Ti–Ir": 2.67}, "neighbours": {"Ti": "5 Ir (2 at 2.67, 1 at 2.75 and 2 at 3.33 Å), 5 Sn (1 at 2.85, 2 at 2.90 and 2 at 2.98 Å) and 2 Ti at 3.31 Å", "Ir": "4 Sn (1 at 2.66, 1 at 2.68 and 2 at 2.71 Å), 5 Ti (2 at 2.67, 1 at 2.75 and 2 at 3.33 Å) and 2 Ir at 2.91 Å", "Sn": "4 Ir (1 at 2.66, 1 at 2.68 and 2 at 2.71 Å) and 5 Ti (1 at 2.85, 2 at 2.90 and 2 at 2.98 Å)"}, "shortest_distances_of_other_pairs_Å": {"Sn–Sn": 3.76}, "lowest_mixture_of_other_formulas": [{"formula": "TiIr", "space_group": "Cmmm", "share_of_atoms": 0.667, "formation_energy_eV_per_atom": -0.957, "structure_is_from": "OQMD"}, {"formula": "Sn", "share_of_atoms": 0.333}], "energy_above_that_mixture_meV_per_atom": 172, "lower_form_from_a_second_start": {"space_group": "P6_3/mmc", "cell": {"a": 4.579, "c": 5.595}, "sites": [["Ti", "2a", 0, 0, 0], ["Ir", "2c", "1/3", "2/3", 0.25], ["Sn", "2d", "1/3", "2/3", 0.75]]}}, "notes_on_the_results": {"notes": ["The crystal's relaxation moved far from the starting structure.", "Started from a learned potential's guess instead, DFT relaxes the crystal into another form, with space group P6_3/mmc and 16.93 Å³ per atom, which is 74 meV per atom lower.", "Neighbours in that form: Ti has 2 Ti at 2.80 Å, 6 Ir at 2.99 Å and 6 Sn at 2.99 Å. Ir has 5 Sn (3 at 2.64 and 2 at 2.80 Å) and 6 Ti at 2.99 Å. Sn has 5 Ir (3 at 2.64 and 2 at 2.80 Å) and 6 Ti at 2.99 Å. The shortest Ir–Ir distance is 3.85 Å and Sn–Sn 3.85 Å.", "The other values and the later notes are of the crystal, and not of that form.", "The crystal lies 261 meV per atom above another structure of this formula, one built by analogy with a form of TiRhSn, in space group Cm. That structure has a formation energy of −0.726 eV per atom and 18.7 Å³ per atom, and is listed with 6 atoms in its primitive cell. On its own mesh of k-points, that structure's gap is 0.5 eV in r²SCAN (a full calculation, which looks between those k-points, may find it up to 1 eV narrower, or closed).", "No lower state came from starting with parallel or opposed spins."]}, "run_times": {"relaxation_and_ground_state": ["The learned potential PET-MAD, first guess at the structure, which DFT may not use (12 atoms): 11 s on 4 vCPUs (AMD EPYC).", "r²SCAN single point, 15 runs (12 atoms): from 18 s (180 k-points, light settings) to 60 s (180 k-points, spin-polarised, light settings) on 4 vCPUs (Intel Xeon), summing to 10 min.", "r²SCAN single point, 7 runs: from 10 s (12 atoms, 180 k-points, spin-polarised, light settings) to 37 s (24 atoms, 96 k-points, spin-polarised, light settings) on 16 vCPUs, summing to 2.5 min.", "r²SCAN relaxation, 7 runs (12 atoms): from 7 s (200 k-points, 5 steps) to 37 s (180 k-points, spin-polarised, 6 steps) on 16 vCPUs, summing to 2.8 min.", "r²SCAN single point with band energies (12 atoms, 224 k-points, bands at 198 k-points): 14 s on 16 vCPUs (Intel Xeon).", "r²SCAN single point with density of states (12 atoms, 108 k-points, 864-point k-mesh for the density of states): 14 s on 16 vCPUs (Intel Xeon).", "r²SCAN+SOC single point with density of states (12 atoms, 108 k-points, 864-point k-mesh for the density of states): 65 s on 16 vCPUs (Intel Xeon).", "Together these used 2.5 vCPU-hours."]}}